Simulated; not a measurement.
{"formula": "BaCaHg2F8", "space_group": "I-4m2", "property": "band gap", "method": {"name": "HSE06, without phonons or spin–orbit coupling, but for the values that name the coupling", "program": "dft"}, "notes": ["The change that spin–orbit coupling makes to the gap is from HSE06 made self-consistent with it."], "structure": {"cell": {"a": 5.683, "c": 11.388}, "sites": [["Ba", "2a", 0, 0, 0], ["Ca", "2c", 0, 0.5, 0.25], ["Hg", "2b", 0, 0, 0.5], ["Hg", "2d", 0, 0.5, 0.75], ["F", "16j", 0.2336, 0.2403, 0.3673]], "relaxed_in": "r²SCAN", "starting_structure": "a calculated one from the Alexandria database"}, "values": {"band_gap_eV": 4.35, "gap_type": "direct", "valence_top_at": "Γ", "conduction_bottom_at": "Γ", "least_direct_gap_eV": 4.35, "band_gap_with_spin_orbit_eV": 4.22, "least_direct_gap_with_spin_orbit_eV": 4.22}, "ground_state": {"method": "r²SCAN", "program": "dft", "energy_above_hull_meV_per_atom": 41, "band_gap_eV": 2.98, "band_gap_with_spin_orbit_eV": 2.86, "magnetic_order": "none"}, "notes_on_the_results": {"on_the_method": {"known_error": "In our tests on ten ionic halides to which it gave 4 to 6 eV, HSE06 was 1.1 to 2.6 eV narrower than the measured band gap."}}, "run_times": {"this_property": ["HSE06 single point with band energies, 2 runs (12 atoms): 12 s (16 k-points, bands at 1 k-point) and 50 s (75 k-points, bands at 5 k-points) on 16 vCPUs (Intel Xeon).", "HSE06+SOC single point with band energies (12 atoms, 16 k-points, bands at 1 k-point): 54 s on 16 vCPUs (Intel Xeon).", "Together these used 31 vCPU-minutes."]}}